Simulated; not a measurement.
{"film": "amorphous sp²-bonded BN", "guest": "Sb", "method": "Plane-wave PAW DFT in our DFT code, at Γ, in fixed periodic cells with one added atom of the guest. Many starts were proposed by a learned potential, and r²SCAN found every structure here, with a cutoff of 330 eV, coarse grids and a held total spin. Energies are single points at those structures, with a free spin and the program's search for lower electronic states, in r²SCAN, r²SCAN+rVV10 and PBEsol at 570 eV, and in HSE06 and DD-PBE0 at 510 eV. (The cutoffs are smooth, and the program's warnings quote their upper ends, 10% higher.) Another method may prefer another site, spin or path than r²SCAN's. DD-PBE0 is PBE0 with 1/ε∞ of exact exchange, here 0.27. A full shell with a wide gap was tested for a magnetic state only in r²SCAN. There is no spin–orbit coupling, and no thermal or zero-point term. A cell's highest filled and lowest empty Kohn–Sham levels are given where they lie at the guest, shifted for its images, which can put them outside the gap.", "cells": "The film is modelled by 5 periodic cells, with no surface, which were chosen from 12 for a low energy and a wide gap. Each was built from chosen groups, with no dangling bond, by Wooten, Winer and Weaire's bond switching on our own rough springs, at a chosen 2.1 g/cm³, so its chemistry is assumed, and a deposited film has more defects. The learned potential PET-MAD-S 1.6 then relaxed each, with or without a brief anneal, and kept whichever of 20 or more local disturbances lowered it, and r²SCAN+rVV10 relaxed it to zero stress. This record uses 3 of them.", "check_against_measurements": "We found no measured energy of solution or charge level to check these against. Ten ions' bonds in silica, two silicate glasses and As₂Se₃ were a mean of 3.7% from those in X-ray absorption, and mostly too long, which missed our mark of 3%. The measured ions have compensating charges nearby, which these lack, and six are in a glass of another composition.", "known_errors": "Cells scatter by a median 0.14 eV, and in 10 trials another seed's first search moved the stablest energy by a mean of 0.15 eV (each about 6% of a typical one), and at worst by 0.65 eV. In cells four times as large, 9 energies at charge +1 moved by a mean of 0.02 eV (about 1%), 16 at +2 by 0.10 eV (2%), and 10 at higher charges by 0.25 eV (5%), and at worst by 0.53 eV. About a tenth of charged sites have a potential that is centred away from the guest, and can be further off. VASP's r²SCAN, at the same structures, differed from 21 energies of solution by a mean of 0.04 eV (1.5%). A search twice as hard found a site over 0.1 eV lower for 16 of 81 charges, and ended that much higher for 3. Real films have rarer and deeper sites, and other defects, than a few small cells do, and their density may differ.", "film_alone": {"atoms_in_a_cell": {"B": 66, "N": 66}, "density_g_per_cm3": 2.14, "r²SCAN_permittivity_at_Γ_as_a_median_of_three_cells": {"static": 5.74, "optical": 3.69}, "gap_at_Γ_eV": {"r²SCAN": 2.53, "r²SCAN+rVV10": 2.5, "PBEsol": 1.99, "HSE06": 3.39, "DD-PBE0": 4.33}, "flaws_summed_over_these_cells": {"B with 4 bonds": 2}}, "definitions": "An energy of solution is that of moving one atom from its own crystal (rhombohedral Sb, relaxed in each semilocal method on a dense mesh), or from the vacuum, to the lowest site found in a cell. Any electrons go to or from the middle of that method's gap. A real contact sets another Fermi level, and each eV higher adds the charge × 1 eV, so a negative energy needn't mean that the metal dissolves. A charge is the whole cell's, and needn't be the guest's oxidation state. Its images are corrected by Kumagai and Oba's scheme. Charges from −1 to +3 were tried. A learned potential relaxed over 100 starts in a cell, in its voids and its bonds, and at each charge r²SCAN relaxed the lowest few and some others. In cell 2 r²SCAN also started from low sites found there for Sn. In cell 3 r²SCAN also started from low sites found there for Bi. The guest replaces no atom, so a slow reaction with the film could end lower. A charge has values only if r²SCAN leaves no loose electron, hole or spin in the film in at least half of the cells, though the film's own bonds may take up or give a pair of electrons. A level under 0 or over the gap lies in a band. Two of the film's atoms count as bonded up to 0.33 Å over their covalent radii's sum, unless both are Si, Ge, B or P and they share two or more N, O or C neighbours. A bond is listed as broken or made only if their distance also changes by over 0.5 Å, and a metal's contacts with metals, Si or Ge aren't listed.", "stablest_charge_at_mid-gap": {"r²SCAN": "0", "r²SCAN+rVV10": "0", "PBEsol": "+1", "HSE06": "0", "DD-PBE0": "0"}, "its_mean_energy_of_solution_eV": {"from_its_crystal": {"r²SCAN": 1.0, "r²SCAN+rVV10": 0.8, "PBEsol": 0.91}, "from_the_free_atom": {"r²SCAN": -1.54, "r²SCAN+rVV10": -1.99, "PBEsol": -2.19, "HSE06": -1.56, "DD-PBE0": -1.59}}, "references'_moments_μB": {"the_free_atom": 3.0}, "mean_charge_levels_over_the_valence_edge_eV": {"r²SCAN": {"+3/+2": -0.45, "+2/+1": 0.26, "+1/0": 1.12, "0/−1": 1.44}, "r²SCAN+rVV10": {"+3/+2": -0.45, "+2/+1": 0.25, "+1/0": 1.14, "0/−1": 1.41}, "PBEsol": {"+3/+2": -0.23, "+2/+1": -0.06, "+1/0": 1.01, "0/−1": 1.18}, "HSE06": {"+3/+2": 0.24, "+2/+1": 0.76, "+1/0": 1.68, "0/−1": 2.09}, "DD-PBE0": {"+3/+2": 0.71, "+2/+1": 1.24, "+1/0": 2.16, "0/−1": 2.58}}, "methods_agree_on": {"the_stablest_charge": false, "the_sign_from_its_crystal": true, "the_sign_from_the_free_atom": true}, "by_charge": {"−1": {"mean_from_its_crystal_eV": {"r²SCAN": 1.18, "r²SCAN+rVV10": 0.96, "PBEsol": 1.11}, "mean_from_the_free_atom_eV": {"r²SCAN": -1.36, "r²SCAN+rVV10": -1.83, "PBEsol": -1.99, "HSE06": -1.17, "DD-PBE0": -1.17}, "r²SCAN_lowest_sites": {"cell 1": {"from_its_crystal_eV": 0.28, "charge_correction_in_that_eV": 0.28, "film's_bonds_changed": {"broken": {"B–N": 1}, "made": {"B–N": 2}}, "neighbours_Å": "B 2.15, N 2.28", "guest's_Bader_charge_e": 0.23, "cell's_moment_μB": 0, "highest_filled_level": {"over_the_film's_valence_edge_eV": 1.99, "share_on_the_guest": 0.56}, "atoms_within_3.6_Å_of_the_guest_xyz": "B -0.11 -2.05 0.63; N 1.79 -1.02 -0.97; B 1.80 -0.24 -2.24; N -1.87 -0.31 2.43; N 0.72 -3.01 -0.10; B 1.60 -2.46 -1.06; B -0.88 -1.32 2.70; N -0.77 -2.51 1.82; B -1.51 1.08 2.62; B 3.10 -0.93 0.07; N 3.15 0.14 1.19; N 0.90 -0.41 -3.38; N -2.27 2.03 1.85; N 2.64 0.94 -2.20"}, "cell 2": {"from_its_crystal_eV": 2.26, "charge_correction_in_that_eV": 0.28, "film's_bonds_changed": {"broken": {"B–N": 4}, "made": {"B–N": 5}}, "neighbours_Å": "N 2.14, B 2.31, B 2.61", "guest's_Bader_charge_e": 0.55, "cell's_moment_μB": 0, "highest_filled_level": {"over_the_film's_valence_edge_eV": 1.51, "share_on_the_guest": 0.38}, "atoms_within_3.6_Å_of_the_guest_xyz": "N -1.19 1.18 -1.33; B 0.17 1.97 1.19; B 2.36 -0.02 -1.11; B 2.10 1.88 -0.39; N 1.00 -1.90 1.86; B -2.57 0.96 -1.01; N 1.35 2.54 0.65; B -2.76 0.16 1.57; N -3.16 0.50 0.21; N 3.09 0.89 -0.14; B -1.04 2.53 -1.74; N -0.57 -2.59 -1.93; N 2.75 -1.42 -1.11; B 0.33 -3.25 -0.95; B 0.29 -1.50 3.04; N 2.29 0.42 -2.54; N -1.14 -1.28 3.01; N -2.13 0.98 2.57; N -0.77 2.86 1.88; B -1.27 0.17 3.34; B -0.01 -1.83 -3.09"}, "cell 3": {"from_its_crystal_eV": 1.01, "charge_correction_in_that_eV": 0.24, "film's_bonds_changed": {"broken": {"B–N": 7}, "made": {"B–N": 10, "B–B": 1}}, "neighbours_Å": "N 2.07", "guest's_Bader_charge_e": 0.61, "cell's_moment_μB": 2.0, "guest's_Hirshfeld_moment_μB": 1.46, "highest_filled_level": {"over_the_film's_valence_edge_eV": 1.23, "share_on_the_guest": 0.57}, "lowest_empty_level": {"over_the_film's_valence_edge_eV": 2.26, "share_on_the_guest": 0.51}, "atoms_within_3.6_Å_of_the_guest_xyz": "N -0.47 0.88 -1.81; B 0.21 2.02 -2.30; B -0.83 0.10 -3.00; N -0.42 -1.28 -2.98; N 0.52 -3.28 -0.23; N 1.08 0.95 3.07; B -0.36 1.24 3.17; B 0.12 3.03 1.60; N -0.84 2.34 2.44; N 1.81 -2.06 -2.19; N -0.21 3.55 0.32; B 1.03 -1.38 -3.15"}}}, "0": {"mean_from_its_crystal_eV": {"r²SCAN": 1.0, "r²SCAN+rVV10": 0.8, "PBEsol": 0.92}, "mean_from_the_free_atom_eV": {"r²SCAN": -1.54, "r²SCAN+rVV10": -1.99, "PBEsol": -2.18, "HSE06": -1.56, "DD-PBE0": -1.59}, "r²SCAN_lowest_sites": {"cell 1": {"from_its_crystal_eV": -0.12, "film's_bonds_changed": {"broken": {"B–N": 2}, "made": {"B–N": 2}}, "neighbours_Å": "N 2.08, B 2.21", "guest's_Bader_charge_e": 0.65, "cell's_moment_μB": 1.0, "guest's_Hirshfeld_moment_μB": 0.68, "highest_filled_level": {"over_the_film's_valence_edge_eV": 0.35, "share_on_the_guest": 0.53}, "lowest_empty_level": {"over_the_film's_valence_edge_eV": 1.63, "share_on_the_guest": 0.53}, "atoms_within_3.6_Å_of_the_guest_xyz": "N 1.43 -0.99 -1.14; B -0.05 -2.07 0.78; B 1.68 -0.20 -2.31; B 1.53 -2.38 -1.04; N 0.77 -2.98 0.03; N -1.89 -0.30 2.52; B -0.91 -1.31 2.82; N -0.74 -2.50 1.94; B -1.55 1.09 2.71; N 2.58 0.94 -2.14; N 3.19 0.09 1.43; N 0.80 -0.33 -3.44"}, "cell 2": {"from_its_crystal_eV": 1.91, "film's_bonds_changed": {"broken": {"B–N": 4}, "made": {"B–N": 4}}, "neighbours_Å": "N 2.14, B 2.30", "guest's_Bader_charge_e": 0.76, "cell's_moment_μB": 1.0, "guest's_Hirshfeld_moment_μB": 0.61, "highest_filled_level": {"over_the_film's_valence_edge_eV": 0.61, "share_on_the_guest": 0.49}, "lowest_empty_level": {"over_the_film's_valence_edge_eV": 1.93, "share_on_the_guest": 0.46}, "atoms_within_3.6_Å_of_the_guest_xyz": "N -1.08 1.27 -1.34; B 0.31 2.00 1.09; N 1.07 -1.88 1.74; B -2.47 1.04 -1.05; N 1.50 2.57 0.52; B 2.26 1.97 -0.57; B -2.68 0.23 1.53; B 2.75 -0.09 -1.42; N -3.06 0.56 0.16; N 3.12 0.85 -0.35; N -0.44 -2.55 -2.02; B 0.37 -1.49 2.93; B -0.94 2.62 -1.79; N -1.06 -1.25 2.91; N -2.01 1.03 2.51; B 0.45 -3.22 -1.04; N -0.63 2.89 1.78; B -1.17 0.20 3.28; N 2.99 -1.46 -1.33"}, "cell 3": {"from_its_crystal_eV": 1.22, "film's_bonds_changed": {"broken": {"B–N": 7}, "made": {"B–N": 10, "B–B": 1}}, "neighbours_Å": "N 2.04, N 2.43", "guest's_Bader_charge_e": 1.13, "cell's_moment_μB": 1.0, "guest's_Hirshfeld_moment_μB": 0.71, "lowest_empty_level": {"over_the_film's_valence_edge_eV": 1.1, "share_on_the_guest": 0.59}, "atoms_within_3.6_Å_of_the_guest_xyz": "N -0.15 1.54 -1.33; N 0.00 -0.61 -2.35; N 0.90 -2.54 0.30; B -0.44 0.81 -2.56; B -0.47 -3.00 0.50; B 1.47 -0.73 -2.61; N 2.24 -1.43 -1.66; B 1.78 -2.58 -0.86; B 0.61 2.65 -1.78; N -1.45 -3.02 -0.56; B 1.91 -2.58 1.43"}}}, "+1": {"mean_from_its_crystal_eV": {"r²SCAN": 1.14, "r²SCAN+rVV10": 0.91, "PBEsol": 0.91}, "mean_from_the_free_atom_eV": {"r²SCAN": -1.4, "r²SCAN+rVV10": -1.88, "PBEsol": -2.19, "HSE06": -1.55, "DD-PBE0": -1.58}, "r²SCAN_lowest_sites": {"cell 1": {"from_its_crystal_eV": 0.36, "charge_correction_in_that_eV": 0.28, "film's_bonds_changed": {"broken": {"B–N": 2}, "made": {"B–N": 4}}, "neighbours_Å": "N 2.07, N 2.24, B 2.27", "guest's_Bader_charge_e": 1.15, "cell's_moment_μB": 0, "atoms_within_3.6_Å_of_the_guest_xyz": "N 1.73 0.18 1.11; N 1.01 -1.25 -1.56; B -0.78 -2.10 0.38; B 0.90 -0.33 -2.76; B 2.43 -1.57 -0.91; B 2.55 1.41 0.91; B 2.61 0.80 -1.48; B 2.59 -0.90 1.46; N -0.29 -3.05 -0.57; B 0.55 -2.63 -1.61; N 1.63 0.90 -2.58; N 2.56 1.83 -0.49; B -1.86 -1.30 2.31; N -1.66 -2.47 1.40; N 2.49 -2.12 0.65; N -2.84 -0.31 2.01; B -2.51 1.09 2.21; N -0.86 -1.00 3.28; B 0.75 2.10 -2.77; N 3.35 -0.46 -1.24"}, "cell 2": {"from_its_crystal_eV": 1.43, "charge_correction_in_that_eV": 0.12, "film's_bonds_changed": {"broken": {"B–N": 2}, "made": {"B–N": 2}}, "neighbours_Å": "N 2.12, N 2.28, B 2.49", "guest's_Bader_charge_e": 0.77, "cell's_moment_μB": 0, "highest_filled_level": {"over_the_film's_valence_edge_eV": 0.89, "share_on_the_guest": 0.48}, "atoms_within_3.6_Å_of_the_guest_xyz": "N -0.50 -1.98 0.56; N -0.54 0.67 2.11; B -1.56 1.42 1.32; B 0.65 -2.80 0.65; N 0.71 -0.44 -2.87; N 1.68 -2.48 -0.31; B 0.60 0.81 3.02; N -2.87 0.73 1.35; B -0.90 -0.38 3.11; B -1.71 -2.64 0.85; B -2.71 -0.69 1.68; B -0.14 -1.63 -2.84; B 1.87 2.31 1.56; B 0.03 0.78 -3.28; B 2.17 -0.40 -2.59; N -1.38 2.87 1.22; N 3.22 -0.77 0.96; B 1.70 -2.48 -1.70; N -1.39 0.86 -3.08; B 2.87 -2.00 0.38; B 3.45 0.57 0.39; N -2.92 -1.87 0.85; N 1.09 3.30 0.85"}, "cell 3": {"from_its_crystal_eV": 1.63, "charge_correction_in_that_eV": 0.23, "film's_bonds_changed": {"broken": {"B–N": 2}, "made": {"B–N": 4}}, "neighbours_Å": "N 2.18, N 2.22", "guest's_Bader_charge_e": 0.65, "cell's_moment_μB": 0, "highest_filled_level": {"over_the_film's_valence_edge_eV": 0.64, "share_on_the_guest": 0.62}, "atoms_within_3.6_Å_of_the_guest_xyz": "N -0.30 2.09 0.57; N 0.87 1.47 -1.42; B 0.35 2.58 -0.53; B 2.31 1.46 -0.99; B -1.13 2.40 1.64; B 0.54 1.65 -2.91; N 2.74 2.25 0.19; N 0.54 -3.48 -0.66"}}}, "+2": {"mean_from_its_crystal_eV": {"r²SCAN": 2.15, "r²SCAN+rVV10": 1.91, "PBEsol": 1.96}, "mean_from_the_free_atom_eV": {"r²SCAN": -0.39, "r²SCAN+rVV10": -0.88, "PBEsol": -1.14, "HSE06": -0.61, "DD-PBE0": -0.66}, "r²SCAN_lowest_sites": {"cell 1": {"from_its_crystal_eV": 2.03, "charge_correction_in_that_eV": 1.05, "film's_bonds_changed": {"broken": {"B–N": 1}, "made": {"B–N": 1}}, "neighbours_Å": "N 2.04, N 2.19", "guest's_Bader_charge_e": 1.22, "cell's_moment_μB": 1.0, "guest's_Hirshfeld_moment_μB": 0.52, "atoms_within_3.6_Å_of_the_guest_xyz": "N -1.75 -0.75 0.72; N -0.97 1.61 -1.12; B -1.56 -2.18 0.86; B -0.23 1.46 -2.47; B 0.18 -1.17 -2.62; N -0.73 -2.84 -0.13; B -3.05 -0.54 0.14; B -0.78 3.01 -0.48; B 0.06 2.44 2.05; N -0.02 0.23 -3.18; B -2.55 1.49 -1.20; N -1.08 -1.92 -2.44; B 2.54 -0.77 1.95; N 2.76 -1.66 0.78; N -3.15 0.17 -1.10; N -0.35 3.25 0.86; N -0.82 1.70 2.98; N 1.51 -1.65 -2.76; N 2.94 0.62 1.91"}, "cell 2": {"from_its_crystal_eV": 1.87, "charge_correction_in_that_eV": 0.83, "film's_bonds_changed": {"broken": {"B–N": 2}, "made": {"B–N": 2}}, "neighbours_Å": "N 2.06, N 2.28", "guest's_Bader_charge_e": 1.2, "cell's_moment_μB": 1.0, "guest's_Hirshfeld_moment_μB": 0.64, "highest_filled_level": {"over_the_film's_valence_edge_eV": -0.69, "share_on_the_guest": 0.5}, "lowest_empty_level": {"over_the_film's_valence_edge_eV": 0.67, "share_on_the_guest": 0.54}, "atoms_within_3.6_Å_of_the_guest_xyz": "N -0.49 -1.89 0.65; N -0.49 0.77 2.09; B -1.57 1.63 1.53; N 1.67 -2.26 -0.25; B 0.67 -2.69 0.71; N 0.75 -0.30 -2.83; B -0.10 -1.49 -2.82; B -1.71 -2.53 0.96; B 0.65 0.93 3.04; N -2.80 0.87 1.40; B -2.69 -0.55 1.76; B -0.86 -0.26 3.14; B 1.72 -2.32 -1.66; B 0.07 0.93 -3.23; B 2.21 -0.26 -2.57; N -1.34 1.01 -2.98; N 3.24 -0.61 1.01; B 2.88 -1.84 0.43; B 1.89 2.46 1.58; N -2.91 -1.74 0.95; N -1.34 3.01 1.29; B -2.16 -0.16 -2.81; B 3.49 0.71 0.42"}, "cell 3": {"from_its_crystal_eV": 2.54, "charge_correction_in_that_eV": 1.08, "film's_bonds_changed": {"broken": {"B–N": 2}, "made": {"B–N": 3}}, "neighbours_Å": "N 2.10, N 2.16", "guest's_Bader_charge_e": 1.17, "cell's_moment_μB": 1.0, "guest's_Hirshfeld_moment_μB": 0.73, "lowest_empty_level": {"over_the_film's_valence_edge_eV": 0.06, "share_on_the_guest": 0.63}, "atoms_within_3.6_Å_of_the_guest_xyz": "N -0.04 1.96 0.74; N 1.15 1.34 -1.24; B 0.70 2.49 -0.32; B 2.63 1.43 -0.88; B -0.86 2.38 1.82; B 0.82 1.57 -2.76; N 0.81 -3.46 -0.52"}}}, "+3": {"mean_from_its_crystal_eV": {"r²SCAN": 3.86, "r²SCAN+rVV10": 3.61, "PBEsol": 3.19}, "mean_from_the_free_atom_eV": {"r²SCAN": 1.32, "r²SCAN+rVV10": 0.82, "PBEsol": 0.09, "HSE06": 0.84, "DD-PBE0": 0.8}, "r²SCAN_lowest_sites": {"cell 1": {"from_its_crystal_eV": 3.21, "charge_correction_in_that_eV": 1.97, "film's_bonds_changed": {"broken": {"B–N": 3}, "made": {"B–N": 5}}, "neighbours_Å": "N 2.01, N 2.34, N 2.34, N 2.59, N 2.62", "guest's_Bader_charge_e": 1.72, "cell's_moment_μB": 0, "atoms_within_3.6_Å_of_the_guest_xyz": "N 0.52 1.06 -1.63; N 1.10 -1.33 -1.58; N -1.39 -1.19 -1.46; N -1.20 -2.16 0.80; N -1.21 2.31 -0.28; B -0.23 2.26 -1.44; B -0.19 -1.83 -2.09; B 1.63 0.21 -2.31; B -1.70 -2.38 -0.54; N -2.07 -0.21 2.26; B -1.93 -1.65 1.93; B 1.96 -2.26 1.29; N -3.25 0.67 0.11; N 2.51 -1.08 1.91; B -2.17 -0.48 -2.50; B -2.66 2.05 -0.08; B 1.89 -2.58 -1.29; B -0.39 -3.31 1.28; B -3.30 0.06 1.41"}, "cell 2": {"from_its_crystal_eV": 3.86, "charge_correction_in_that_eV": 2.08, "film's_bonds_changed": {"broken": {"B–N": 2}, "made": {"B–N": 2}}, "neighbours_Å": "N 2.02, N 2.30, N 2.34", "guest's_Bader_charge_e": 1.66, "cell's_moment_μB": 0, "lowest_empty_level": {"over_the_film's_valence_edge_eV": -0.71, "share_on_the_guest": 0.48}, "atoms_within_3.6_Å_of_the_guest_xyz": "N -0.69 -1.79 0.61; N -0.46 0.84 2.09; N 1.49 -1.79 -0.09; B 0.52 -2.49 0.80; B -1.56 1.75 1.59; N 0.72 -0.14 -2.76; B -0.13 -1.34 -2.75; B 1.65 -2.09 -1.56; B -1.88 -2.42 1.03; B 2.79 -1.59 0.55; B -0.86 -0.14 3.18; B 0.65 1.05 3.07; N -2.80 0.99 1.46; B 2.18 -0.10 -2.50; B -2.74 -0.42 1.86; B 0.03 1.09 -3.16; N -1.37 1.17 -2.87; N 3.19 -0.40 1.15; N 0.50 -2.56 -2.30; B -2.19 0.00 -2.73"}, "cell 3": {"from_its_crystal_eV": 4.5, "charge_correction_in_that_eV": 2.5, "film's_bonds_changed": {"broken": {"B–N": 2}, "made": {"B–N": 3}}, "neighbours_Å": "N 2.01, N 2.26, N 2.27, N 2.53", "guest's_Bader_charge_e": 1.71, "cell's_moment_μB": 0, "lowest_empty_level": {"over_the_film's_valence_edge_eV": 0.27, "share_on_the_guest": 0.35}, "atoms_within_3.6_Å_of_the_guest_xyz": "N 1.25 1.04 1.18; N -0.51 1.93 -1.06; N -1.05 0.88 1.82; N 2.39 0.21 -0.81; B 0.46 1.21 2.30; B 2.33 1.39 0.23; B 0.94 2.18 -1.55; B -1.51 1.50 -2.11; B -2.09 -0.16 2.27; N -1.11 0.37 -2.89; B 2.14 0.41 -2.28; N -2.90 -0.62 1.11; B -1.73 2.20 1.61; N 1.20 1.42 -2.74; B -2.68 -1.96 0.57; N 2.03 2.63 -0.65; B -0.91 3.25 -0.49"}}}}, "doubts": ["Some of these results are doubtful; see the notes after them."], "notes_on_the_results": {"doubts": ["At charge −1 in cell 1, the guest binds to or undoes a flaw of the cell's own (B with 4 bonds), which may hold some of the charge, and may be rarer in a real film.", "At charge −1 in cell 1, the film is close to its structure at another charge, which ends 0.24 eV lower in r²SCAN once the guest is taken out, and that gain isn't counted here either.", "At charge −1 in cell 2, the charge may only just stay at the guest, as it didn't in the search's first look, which can have been at another site.", "At charge −1 in cell 2, the film ends 2.97 eV lower in r²SCAN once the guest is taken out again, and that gain isn't counted.", "At charge −1 in cell 3, the film ends 3.69 eV lower in r²SCAN once the guest is taken out again, and that gain isn't counted.", "At charge 0 in cell 1, the guest binds to or undoes a flaw of the cell's own (B with 4 bonds), which may hold some of the charge, and may be rarer in a real film.", "At charge 0 in cell 1, the film ends 0.24 eV lower in r²SCAN once the guest is taken out again, and that gain isn't counted.", "At charge 0 in cell 2, the film ends 2.98 eV lower in r²SCAN once the guest is taken out again, and that gain isn't counted.", "At charge 0 in cell 3, the film ends 3.69 eV lower in r²SCAN once the guest is taken out again, and that gain isn't counted.", "At charge 0, the cells' sites rank quite differently in PBEsol than in r²SCAN, so the mean there is probably too high, and its levels unsure.", "At charge +1 in cell 1, the guest binds to or undoes a flaw of the cell's own (B with 4 bonds), which may hold some of the charge, and may be rarer in a real film.", "At charge +1 in cell 2, the film ends 2.57 eV lower in r²SCAN once the guest is taken out again, and that gain isn't counted.", "At charge +1 in cell 3, a site that was lower only by the film's own settling was passed over.", "At charge +1 in cell 3, the film ends 1.38 eV lower in r²SCAN once the guest is taken out again, and that gain isn't counted.", "At charge +2 in cell 2, the film ends 2.57 eV lower in r²SCAN once the guest is taken out again, and that gain isn't counted.", "At charge +2 in cell 3, the film ends 1.39 eV lower in r²SCAN once the guest is taken out again, and that gain isn't counted.", "At charge +3 in cell 2, the film ends 2.57 eV lower in r²SCAN once the guest is taken out again, and that gain isn't counted.", "At charge +3 in cell 3, the film ends 1.39 eV lower in r²SCAN once the guest is taken out again, and that gain isn't counted.", "At charge +3, the cells' sites rank quite differently in PBEsol than in r²SCAN, so the mean there is probably too high, and its levels unsure."]}, "run_times": ["the guest's starting places, by geometry alone, 3 runs: 29 to 33 s each on 4 vCPUs (Intel Xeon).", "relaxations with a learned potential, and not DFT, 30 runs (133 atoms): 7 to 34 s each on one shared H100.", "relaxations at each charge, in r²SCAN at the searches' cutoff, in our DFT code, 3 runs (133 atoms): 4,079 to 12,883 s each on 8 vCPUs (AMD EPYC, Intel Xeon).", "single points in r²SCAN, then r²SCAN+rVV10, then PBEsol, with the search for lower states, in our DFT code, 18 runs (132 to 133 atoms): 33 to 575 s each on 8 vCPUs (AMD EPYC, AMD EPYC 9755, Intel Xeon).", "single points in HSE06, then DD-PBE0, with the search for lower states, in our DFT code, 3 runs (132 atoms): 12 to 15 s each on one H200.", "relaxations of the film with the guest taken out, in r²SCAN at the searches' cutoff, in our DFT code, 18 runs (132 atoms): 79 to 980 s each on 4 vCPUs (AMD EPYC 9755).", "single points in r²SCAN, with the search for lower states, in our DFT code, 18 runs (132 atoms): 38 to 255 s each on 8 vCPUs (AMD EPYC 9755).", "single points in HSE06, then DD-PBE0, with the search for lower states, in our DFT code, 15 runs (133 atoms): 13 to 36 s each on one H100.", "relaxations at each charge, in r²SCAN at the searches' cutoff, in our DFT code, 12 runs (133 atoms): 83 to 2,555 s each on 4 vCPUs (AMD EPYC 9755, Intel Xeon).", "the free atom in r²SCAN, in our DFT code (1 atoms): 38 s on 8 vCPUs (AMD EPYC).", "the free atom in r²SCAN+rVV10, in our DFT code (1 atoms): 64 s on 8 vCPUs (AMD EPYC).", "the free atom in PBEsol, in our DFT code (1 atoms): 25 s on 8 vCPUs (AMD EPYC).", "the free atom in HSE06, in our DFT code (1 atoms): 30 s on 8 vCPUs (AMD EPYC).", "the free atom in DD-PBE0, in our DFT code (1 atoms): 90 s on 8 vCPUs (Intel Xeon).", "the guest's own crystal, relaxed in r²SCAN, in our DFT code (2 atoms): 23 s on 8 vCPUs (AMD EPYC).", "the guest's own crystal, relaxed in r²SCAN+rVV10, in our DFT code (2 atoms): 21 s on 8 vCPUs (AMD EPYC).", "the guest's own crystal, relaxed in PBEsol, in our DFT code (2 atoms): 15 s on 8 vCPUs (AMD EPYC)."]}